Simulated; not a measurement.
{"material": "amorphous Si₆₇H₃₃ at 2.074 g/cm³", "nominal_atomic_percent": {"H": 33.0, "Si": 67.0}, "how_its_cells_were_made": "Learned potentials (NEPs) cooled 6 melts of about 129 atoms (starting temperature 1900 to 2200 K) at 4.5 to 290 K/ps, at the stated density. Of several coolings of each, the amorphous one of lowest energy was annealed by the learned potential PET-MAD. The amorphous ones were 6 from NEP89. VASP, in r²SCAN+rVV10 without spin, then relaxed each glass's atoms at 0 K. Springs hindered gas molecules from forming while it was hot. The density is an input. So fast a quench leaves far more dangling bonds than a real film has, and the composition may really crystallise or unmix.", "cell": "Number 4 of 6. One cell's values scatter about the glass's.", "atoms_in_the_cell": {"H": 42, "Si": 86}, "structure": {"method": "A learned potential's quench, last relaxed in r²SCAN+rVV10 by our DFT code.", "cubic_cell_side_angstrom": 12.531, "positions_angstrom": {"H": [[6.5, 10.3, 2.04], [11.09, 4.65, 9.47], [12.39, 2.58, 8.62], [5.61, 0.87, 7.01], [6.67, 10.26, 7.39], [0.1, 5.09, 11.05], [2.49, 5.13, 10.74], [0.55, 0.88, 12.19], [1.53, 3.3, 11.83], [9.55, 2.78, 0.98], [2.92, 12.2, 2.8], [1.74, 2.34, 1.41], [12.35, 5.63, 1.04], [11.69, 10.78, 7.47], [5.88, 8.69, 0.86], [5.83, 2.56, 4.82], [1.79, 6.94, 2.48], [11.51, 2.58, 12.14], [7.19, 2.29, 10.96], [8.49, 4.07, 11.85], [8.36, 11.81, 9.2], [9.87, 5.51, 0.31], [0.57, 9.78, 10.03], [10.54, 0.81, 10.59], [3.01, 1.96, 12.08], [6.19, 12.01, 8.56], [8.94, 9.27, 7.14], [2.98, 11.94, 6.22], [9.57, 3.32, 3.45], [10.18, 6.17, 10.56], [11.42, 1.51, 1.8], [10.69, 10.77, 5.43], [0.73, 0.63, 9.59], [11.42, 9.27, 12.25], [9.76, 12.16, 7.5], [1.69, 6.14, 12.21], [10.26, 2.19, 8.04], [8.1, 4.08, 9.53], [11.88, 0.67, 7.28], [10.22, 0.09, 0.07], [0.73, 9.49, 1.21], [7.42, 1.57, 8.46]], "Si": [[9.41, 4.86, 6.91], [10.08, 6.68, 11.95], [2.44, 9.51, 4.37], [8.32, 1.55, 5.56], [5.83, 3.96, 7.43], [3.04, 2.43, 5.77], [3.62, 6.3, 7.99], [7.36, 4.25, 0.27], [11.79, 8.33, 6.25], [0.4, 0.05, 4.69], [7.7, 4.97, 8.4], [7.13, 2.55, 1.87], [2.22, 8.19, 8.11], [1.12, 3.37, 8.52], [3.71, 4.49, 2.54], [5.77, 1.85, 10.78], [7.16, 5.93, 1.95], [5.94, 6.71, 5.04], [8.13, 3.11, 3.87], [11.74, 7.96, 0.38], [4.36, 1.66, 0.11], [1.12, 2.26, 4.5], [1.21, 4.18, 10.68], [11.03, 2.72, 1.02], [9.99, 8.32, 4.73], [4.54, 10.14, 5.15], [1.27, 9.48, 6.37], [4.85, 6.11, 1.34], [1.29, 7.55, 12.0], [11.41, 5.12, 4.12], [0.21, 10.87, 1.5], [10.06, 2.63, 6.63], [10.61, 8.22, 2.44], [5.58, 12.27, 9.88], [4.85, 2.52, 2.22], [11.13, 12.0, 10.27], [5.51, 5.37, 11.79], [5.68, 12.01, 4.5], [10.64, 10.56, 2.39], [11.23, 7.78, 8.5], [0.62, 8.3, 9.8], [7.39, 7.21, 8.88], [4.61, 3.07, 9.21], [8.27, 8.1, 12.24], [0.4, 6.52, 5.24], [0.36, 11.95, 11.98], [2.54, 11.08, 11.94], [6.49, 7.3, 11.01], [9.14, 10.76, 9.9], [11.95, 3.38, 5.55], [7.74, 0.32, 2.02], [1.53, 11.77, 6.6], [1.71, 11.41, 3.18], [5.69, 7.31, 7.29], [5.94, 10.8, 11.57], [10.66, 11.8, 4.35], [7.49, 5.29, 4.13], [9.34, 11.71, 0.85], [8.11, 9.59, 3.78], [8.2, 12.14, 4.24], [3.08, 8.91, 0.05], [8.19, 10.36, 11.92], [11.14, 5.5, 8.25], [2.91, 2.03, 8.03], [12.13, 4.52, 2.0], [11.17, 12.09, 7.95], [1.6, 3.4, 2.46], [6.73, 1.84, 7.17], [5.35, 9.58, 7.21], [4.43, 11.92, 0.46], [4.75, 1.61, 4.38], [9.13, 8.81, 8.56], [3.92, 5.78, 4.44], [5.8, 11.6, 2.25], [1.81, 0.17, 8.7], [9.47, 6.07, 4.93], [8.33, 7.98, 1.99], [4.0, 5.11, 10.0], [0.45, 4.92, 6.96], [3.38, 11.54, 9.83], [5.9, 8.73, 3.92], [4.79, 8.83, 10.98], [3.9, 9.5, 8.97], [2.17, 7.24, 3.9], [4.71, 8.38, 1.75], [3.79, 4.58, 6.37]]}}, "density": {"method": "It's an input.", "g_per_cm3": 2.07}, "pressure": {"method": "The static pressure at that density, in r²SCAN+rVV10 by our DFT code.", "known_error": "It was within 1.5 GPa of VASP's in 19 films. It depends on the quench, and isn't a prediction of a deposited film's stress.", "gpa": 4.2}, "thermal_conductivity": {"method": "Calculated by the harmonic theory of Allen and Feldman, in r²SCAN+rVV10 without spin, by our plane-wave PAW DFT code. That relaxed the cell's atoms again at its volume, to 0.003 eV/Å, and found its force constants by perturbation theory, at 500 eV and the k-point (¼, ¼, ¼). They were interpolated to 4×4×4 wavevectors, with the long-ranged forces of the Born charges. A mode's diffusivity sums its couplings to the others by the heat flux, and we gave that sum's delta function a Gaussian's standard deviation of 1.2 meV, which is four spacings of the lower half of the modes. The modes have Bose–Einstein statistics, and the structure is frozen at every temperature. Anharmonicity, the long free paths of sound waves, any electrons' heat and a film's interfaces are left out.", "known_error": "It failed its check, and can read far too low. For 17 films of silicon nitride, silicon and carbon at room temperature, it gave a median 0.7 of the measured value, and 0.4 to 1.0 for eight in ten. It told them apart no better than one constant does. Hydrogenated silicon came out at a third of the measured value, and a bulk diamond-like carbon at under a tenth. Three carbon films read 0.8 to 1.5 at room temperature, and 0.4 to 0.9 at 100 K.", "cautions": ["Some of these results are doubtful; see the notes after them."], "at_300_k_w_per_m_k": 0.532, "along_x_y_and_z_at_300_k_w_per_m_k": [0.567, 0.483, 0.545], "by_temperature_w_per_m_k": {"100 K": 0.332, "150 K": 0.42, "200 K": 0.474, "250 K": 0.509, "300 K": 0.532, "400 K": 0.558, "500 K": 0.573, "600 K": 0.581}, "notes_on_the_results": {"cautions": ["In this cell, halving or doubling the Gaussian changes the value at 100 K by 10%."]}}, "dielectric_response": {"method": "Perturbation theory in r²SCAN+rVV10 by our DFT code, on a shifted 2×2×2 mesh, with the ions' part from the harmonic modes at Γ. One soft mode can dominate that part in a cell.", "known_error": "These weren't checked against measurements, and defect levels in a quenched cell's gap can inflate them. In 16 cells the electronic constant was a median 7% above that of a method in VASP, and the static one 11%.", "electronic_dielectric_constant": 11.2, "static_dielectric_constant": 12.6, "mean_born_charges_e": {"H": -0.61, "Si": 0.3}}, "run_times": ["r²SCAN+rVV10 relaxation, perturbation theory with a field and Allen–Feldman sums in our DFT code (128 atoms): 1,797 s on 16 vCPUs (AMD EPYC)."]}